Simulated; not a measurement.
{"formula": "Sr3CaAl8", "space_group": "R3m", "property": "plasma frequency and Fermi velocity", "method": {"name": "r²SCAN", "program": "The DFT code and BoltzTraP2 26.3.1", "known_error": "In our tests on 28 metals, its plasma frequencies missed the measured ones by 13% in the median and were mostly too high, most of all in the magnets Fe and FeSn, at 1.7 and 2.6 times the measured."}, "notes": ["BoltzTraP2 interpolated the bands from 98 irreducible k-points. The sums over the Fermi surface are at 300 K, without spin–orbit coupling. The plasma frequency is Drude's, unscreened. All electrons are taken to have one mean free path λ, which isn't calculated. Correlations that make electrons heavier are left out."], "values": {"plasma_frequency_eV": 5.15, "rms_fermi_velocity_1e5_m_per_s": 7.3, "resistivity_times_mean_free_path_1e-16_ohm_m2": 14.0, "lowest_plasma_frequency_eV": 4.67, "highest_plasma_frequency_eV": 5.37, "resistivity_times_mean_free_path_along_best_axis_1e-16_ohm_m2": 12.8, "resistivity_times_mean_free_path_along_worst_axis_1e-16_ohm_m2": 16.9}, "structure": {"cell": {"a": 5.801, "c": 28.342}, "sites": [["Sr", "3a", 0, 0, 0], ["Sr", "3a", 0, 0, 0.1251], ["Sr", "3a", 0, 0, 0.5008], ["Ca", "3a", 0, 0, 0.6252], ["Al", "3a", 0, 0, 0.3128], ["Al", "3a", 0, 0, 0.8126], ["Al", "9b", 0.1666, 0.8334, 0.8971], ["Al", "9b", 0.1671, 0.8329, 0.395]], "relaxed_in": "r²SCAN", "starting_structure": "a calculated one from the Materials Project"}, "ground_state": {"method": "r²SCAN", "program": "dft", "energy_above_hull_meV_per_atom": 19, "magnetic_order": "none"}, "notes_on_the_results": {"notes": ["The plasma frequency is 5.37 eV in the ab plane and 4.67 along c, with a root mean square of 5.15. On their own k-mesh, these sums have 0.44 states per eV and atom at the Fermi level.", "The resistivity times λ is 12.8 × 10⁻¹⁶ Ω m² in the ab plane and 16.9 along c, with a harmonic mean of 14.0."]}, "run_times": {"this_property": ["r²SCAN single point with band energies (12 atoms, 196 k-points, bands at 35 k-points): 20 s on 4 vCPUs (AMD EPYC).", "r²SCAN single point with band energies, 2 runs (12 atoms, 196 k-points): 12 s (bands at 98 k-points) and 19 s (bands at 320 k-points) on 16 vCPUs (AMD EPYC).", "BoltzTraP2, band interpolation and Boltzmann transport, 2 runs (12 atoms, 7 bands): 8 s (98 irreducible k-points) and 10 s (35 irreducible k-points) on 4 vCPUs (Intel Xeon).", "Together these used 11 vCPU-minutes."]}}